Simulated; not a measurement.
{"formula": "Hf3SiC2", "space_group": "P6_3/mmc", "property": "relaxed structure and formation energy", "method": {"name": "r²SCAN", "program": "dft", "known_error": "On alloys and other crystals with few anions or none in our tests, it missed measured formation enthalpies by 0.05 eV per atom and volumes by 1.5% on average. Its competing phases and elements may have used any of our builds. Put on one zero, their energies agreed within 0.13 meV per atom in nine of ten, but about one magnetic run in fifty ended in another state."}, "notes": ["A learned potential took the relaxation's first steps, and DFT finished it. No distortion of lower symmetry was looked for, except any that an order of spins or orbitals brings, so the crystal may be unstable against one.", "The values with spin–orbit coupling rest on a further run, with no atom moved. All the others leave it out.", "The hull is built from a list of measured and predicted phases of these elements, in the same method. Most of those were relaxed by a learned potential and then loosely by DFT, which in a few left the potential's cell as it was.", "In our tests the cohesive energies of 22 transition metals missed by 0.4 eV per atom on average, and a compound carries its elements' errors in proportion.", "The states at the Fermi level are averaged over about 0.1 eV.", "A label such as Hf1 counts that element's sites, in the structure's order.", "Our list of phases has no other structure of this formula, so none was compared."], "values": {"formation_energy_eV_per_atom": -0.951, "energy_above_hull_meV_per_atom": 58, "cohesive_energy_eV_per_atom": 7.45, "band_gap_eV": 0.0, "states_at_fermi_level_per_eV_per_atom": 0.27, "unenhanced_sommerfeld_coefficient_mJ_per_K2_per_mol_of_atoms": 0.63, "density_g_per_cm3": 11.2, "volume_Å3_per_atom": 14.51, "magnetic_order": "none", "formation_energy_with_spin_orbit_eV_per_atom": -0.953, "band_gap_with_spin_orbit_eV": 0.0, "states_at_fermi_level_with_spin_orbit_per_eV_per_atom": 0.26, "dimensions_of_bonding": 3, "is_polar": false, "nearest_neighbours_Å": {"Hf–C": 2.25, "Hf–Si": 2.81}, "neighbours": {"Hf1": "6 C at 2.35 Å and 12 Hf (6 at 3.20 and 6 at 3.29 Å) [HfC₆ octahedron]", "Hf2": "3 C at 2.25 Å, 3 Si at 2.81 Å and 9 Hf (3 at 3.20 and 6 at 3.29 Å)", "Si": "6 Hf at 2.81 Å [distorted trigonal prism]", "C": "6 Hf (3 at 2.25 and 3 at 2.35 Å) [CHf₆ octahedron, angles 88 to 94°]"}, "shortest_distances_of_other_pairs_Å": {"Si–Si": 3.29}, "lowest_mixture_of_other_formulas": [{"formula": "HfC", "space_group": "Fm-3m", "share_of_atoms": 0.667, "formation_energy_eV_per_atom": -1.086, "structure_is_from": "the Materials Project"}, {"formula": "HfSi", "space_group": "Pnma", "share_of_atoms": 0.333, "formation_energy_eV_per_atom": -0.857, "structure_is_from": "the Materials Project"}], "energy_above_that_mixture_meV_per_atom": 58}, "structure": {"cell": {"a": 3.293, "c": 18.54}, "sites": [["Hf", "2a", 0, 0, 0], ["Hf", "4f", "1/3", "2/3", 0.1387], ["Si", "2b", 0, 0, 0.25], ["C", "4f", "1/3", "2/3", 0.5741]], "relaxed_in": "r²SCAN", "before_relaxation": {"source": "a calculated one, made by putting other elements into a structure from the Materials Project or the Crystallography Open Database and relaxing it with the learned potential PET-OMat", "space_group": "P6_3/mmc", "cell": {"a": 3.301, "c": 18.61}, "sites": [["Hf", "2a", 0, 0, 0], ["Hf", "4f", "1/3", "2/3", 0.1384], ["Si", "2b", 0, 0, 0.25], ["C", "4f", "1/3", "2/3", 0.5741]]}}, "notes_on_the_results": {"notes": ["Through its 6 C, Hf1 shares edges with 12 Hf, and corners with 6 Hf (Hf–C–Hf 176°). Through its 3 C, Hf2 shares edges with 3 Hf, and corners with 9 Hf (Hf–C–Hf 94 to 176°). That count leaves out Si.", "The formation energy is relative to hcp Hf, diamond Si and graphite.", "The relaxed crystal is itself among the listed phases, one built by analogy with a form of Ti₃SiC₂.", "No lower state came from starting with parallel spins.", "Its electrons could fill whole bands, but these overlap the next by at least 1.98 eV."]}, "run_times": {"relaxation_and_ground_state": ["The learned potential PET-MAD, first guess at the structure, which DFT may not use (12 atoms): 13 s on 4 vCPUs (AMD EPYC).", "r²SCAN single point, 5 runs (12 atoms): from 14 s (242 k-points, light settings) to 25 s (242 k-points, spin-polarised, light settings) on 4 vCPUs (AMD EPYC), summing to 1.7 min.", "r²SCAN relaxation (12 atoms, 242 k-points, 4 steps): 8 s on 16 vCPUs (AMD EPYC).", "r²SCAN single point with band energies (12 atoms, 432 k-points, bands at 138 k-points): 15 s on 16 vCPUs (AMD EPYC).", "r²SCAN single point with density of states (12 atoms, 162 k-points, 1,296-point k-mesh for the density of states): 23 s on 4 vCPUs (AMD EPYC).", "r²SCAN+SOC single point with density of states (12 atoms, 162 k-points, 1,296-point k-mesh for the density of states): 27 s on 16 vCPUs (AMD EPYC).", "Together these used 22 vCPU-minutes."]}}